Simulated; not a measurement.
{"material": "amorphous SiO₂/largely crystalline HfO₂ with an oxide layer of 75% Ba and 25% Dy", "family": "dipole layers between amorphous silica and largely crystalline hafnia", "design": {"dopant": "Ba", "codopant": "Dy", "share": 25}, "added_cations_1e14_per_cm2": {"Ba": 5.44, "Dy": 1.81}, "method": "Learned potentials made this structure. NEP89 quenched the two films, and PET-MAD relaxed them, and then, with every mass set to 25 u, melted the middle of the stack at 5000 K, held it at 3200 K for 4.5 ps, cooled it to 1400 K in 9 ps and then to 100 K, and relaxed it. r²SCAN in our DFT code at 500 eV (PAW, Γ point, dipole correction) then relaxed it for up to 12 steps, towards 0.12 eV/Å. Atoms tagged 0 stayed where the potentials put them, and those tagged 2 moved as one body. The undoped stacks' and crystalline oxides' values were calculated beforehand in our DFT code, with the same PAW files. A threshold shift is the vacuum step of a blank, which is the same stack with a layer of HfO₂, less this stack's. The learned potential is poor for open 4f shells, so it melted Y in place of Dy, and only the DFT relaxation tells the two apart. There Dy is trivalent, with its 4f electrons held in the core, so their levels are left out of the gap.", "check_against_measurements": "This method missed its check: for six elements, differences between mean shifts were 0.32 V off, where 0.25 was allowed and predicting no change gives 0.44. That supports a large change's direction, and not its size. The other quantities are unchecked. No measured shift was compared for Ba. Measured with Dy alone, in other stacks: about −0.25 V from a 1 nm cap, of which an unknown share reached the interface (Van Elshocht et al., Journal of Vacuum Science and Technology B 27, 209, 2009).", "limits": "There is no silicon channel, gate metal or fixed charge, and the layer was put at the interface by hand. The potentials have no explicit long-range electrostatics. PET-MAD's energies favour large dipoles more than r²SCAN's do, so it probably exaggerates differences between layers. The slab's free faces can set its gap. The melt's height is fixed by an assumed volume for each oxide, which the added thickness mostly repeats.", "note": "This is one small glass. Its step scatters from glass to glass by 0.6 to 1.2 V, depending on the layer, so only the mean of many is a prediction. A state's shares are as our DFT code divides it among the atoms, and another division would give other shares.", "caution": "Some of these results are doubtful; see the notes after them.", "zero_of_the_shifts": "The blank only adds HfO₂ to HfO₂, which should shift nothing, yet its vacuum step lies 0.26 ± 0.05 V from that of the stack with no layer, for an unknown cause. So the zero of these shifts is unsure by about that much, and those from the blank were mostly more negative than the measured ones.", "threshold_shift_of_all_cells_V": {"mean": -1.202, "standard_error": 0.08, "cells": 128, "mean_from_the_stack_with_no_layer": -0.937}, "r2SCAN": {"vacuum_step_hafnia_less_silica_eV": -1.344, "slab_gap_eV": 3.984, "highest_filled_state_shares": {"Si": 0.0, "O": 0.93, "Hf": 0.01, "Ba": 0.03, "Dy": 0.03}, "lowest_empty_state_shares": {"Si": 0.0, "O": 0.4, "Hf": 0.6, "Ba": 0.0, "Dy": 0.0}, "threshold_shift_V": -0.164, "largest_force_left_eV_per_angstrom": 0.093, "dopants": {"Ba": {"effective_coordination_number": 6.46, "oxygen_bond_angstrom": 2.758, "share_of_its_oxygens_on_Si": 0.45, "share_of_its_oxygens_on_Hf": 0.58}, "Dy": {"effective_coordination_number": 5.18, "oxygen_bond_angstrom": 2.268, "share_of_its_oxygens_on_Si": 0.3, "share_of_its_oxygens_on_Hf": 0.7}}, "Si_O_Si_bridges": 44, "oxygens_on_one_Si": 8, "O_O_bonds": 0}, "structure_from_the_learned_potentials": {"cell_angstrom": [10.5, 10.5, 30.0], "elements": "Si O O O O O O Si O Si O O Si O Si Si O O O O O O O Si O Si Si Si O Si O O Si O Si O O O Si Si O O O O O O Si Si O O O O O O Si Si O O O O O Si Si O O O O Si O Si O Si O Hf Hf O Hf Hf Hf O O Hf Hf O O Hf Hf O Hf O O O O O O O Hf O Hf Hf O O O Hf O O O O O O Hf O O Hf O O O Hf O O O Hf O O O Hf O Hf O O O O O O O Hf Hf O Hf Hf O O O O Ba O Ba Ba O Dy Ba Ba O O O O Dy Ba O O O", "tags": "00010101010100010110011010101001110000010110100111100011001011001011111012222121222122121121212221111221221122111111122222211221112121211221211111111111111111111", "positions_angstrom": [[4.192, 7.309, 6.451], [10.113, 2.678, 7.127], [5.676, 0.878, 5.329], [5.574, 2.094, 12.586], [7.445, 2.252, 6.834], [4.54, 4.654, 12.278], [2.158, 2.069, 6.605], [4.488, 9.457, 11.531], [2.629, 6.923, 6.223], [0.481, 0.56, 11.855], [1.363, 6.406, 8.552], [3.592, 3.234, 10.399], [7.486, 5.762, 8.785], [6.693, 7.176, 8.672], [5.198, 10.013, 6.148], [8.477, 0.303, 9.964], [8.448, 8.192, 6.584], [7.877, 5.285, 10.31], [1.217, 7.139, 13.07], [10.499, 6.681, 6.184], [5.989, 3.708, 5.461], [3.769, 2.936, 14.23], [1.807, 7.952, 10.611], [3.377, 1.341, 7.401], [2.285, 5.422, 10.873], [1.363, 6.176, 6.924], [9.046, 0.37, 14.115], [5.959, 2.256, 6.211], [3.561, 8.406, 12.521], [1.162, 3.162, 7.287], [6.44, 9.789, 7.169], [9.469, 5.5, 12.772], [1.292, 6.482, 10.128], [9.796, 0.067, 10.88], [8.837, 1.728, 7.432], [5.156, 6.067, 6.091], [8.263, 9.516, 8.987], [6.666, 4.734, 7.831], [5.213, 7.354, 9.289], [0.292, 5.917, 13.716], [4.788, 8.552, 5.545], [3.693, 0.257, 11.299], [4.712, 5.906, 9.995], [4.737, 2.256, 7.311], [7.199, 0.633, 10.904], [1.644, 3.34, 8.843], [6.424, 5.077, 6.237], [6.543, 0.815, 12.359], [7.688, 1.004, 13.483], [6.186, 4.214, 14.202], [1.02, 4.545, 14.087], [8.926, 6.031, 8.102], [8.643, 1.626, 9.039], [3.774, 10.405, 6.817], [5.037, 3.474, 13.375], [8.872, 6.188, 11.345], [4.245, 7.67, 8.049], [7.83, 5.786, 5.736], [5.167, 8.498, 10.419], [1.404, 4.589, 6.6], [1.331, 9.782, 12.445], [1.937, 8.289, 12.18], [8.938, 6.659, 6.591], [8.978, 0.225, 6.819], [10.301, 1.068, 13.282], [2.813, 1.052, 8.898], [10.264, 6.351, 10.545], [2.365, 2.269, 9.895], [1.366, 1.708, 11.098], [3.788, 4.8, 10.829], [7.986, 7.411, 11.77], [8.029, 9.513, 7.377], [6.206, 10.175, 18.646], [9.537, 1.589, 24.244], [4.289, 9.422, 23.143], [0.79, 7.983, 24.668], [6.038, 1.587, 24.245], [0.554, 3.147, 19.091], [9.537, 6.838, 24.243], [9.092, 10.486, 18.613], [2.539, 8.306, 22.851], [7.787, 9.425, 23.147], [2.538, 6.835, 24.24], [4.273, 9.569, 21.068], [0.785, 5.543, 24.61], [0.788, 4.172, 23.142], [9.836, 5.847, 20.503], [7.783, 5.545, 24.617], [5.802, 5.748, 20.447], [1.143, 6.622, 20.1], [7.789, 2.737, 24.671], [0.11, 8.873, 16.591], [6.038, 3.058, 22.855], [6.339, 4.769, 18.774], [7.789, 7.987, 24.671], [4.287, 7.984, 24.669], [7.787, 4.175, 23.145], [4.019, 6.35, 19.549], [7.445, 0.586, 17.078], [5.79, 0.398, 20.49], [7.794, 9.873, 20.869], [2.538, 3.055, 22.85], [4.286, 2.734, 24.669], [7.826, 8.679, 19.069], [7.783, 0.296, 24.619], [9.526, 0.336, 22.66], [2.327, 3.999, 19.015], [6.426, 7.47, 19.665], [0.79, 2.734, 24.668], [2.534, 0.331, 22.658], [2.609, 5.311, 20.503], [9.58, 4.606, 18.888], [6.465, 2.184, 20.156], [4.131, 10.294, 17.467], [0.566, 2.678, 17.141], [5.618, 0.764, 16.349], [7.646, 2.515, 17.542], [0.789, 9.422, 23.143], [9.537, 8.31, 22.855], [6.033, 0.335, 22.659], [0.785, 0.293, 24.612], [4.288, 4.173, 23.142], [2.535, 5.581, 22.658], [8.972, 9.264, 14.046], [4.029, 0.981, 19.433], [6.038, 6.835, 24.244], [6.032, 5.584, 22.657], [9.027, 8.055, 15.612], [10.26, 6.48, 15.152], [2.406, 9.528, 18.547], [4.288, 0.292, 24.615], [9.218, 7.427, 19.5], [6.039, 8.308, 22.856], [1.034, 1.172, 19.532], [9.526, 5.585, 22.658], [7.799, 3.427, 19.373], [9.682, 0.404, 20.51], [9.538, 3.06, 22.855], [2.538, 1.586, 24.242], [2.524, 10.348, 20.338], [4.288, 5.542, 24.614], [4.371, 4.337, 21.084], [9.345, 2.315, 20.167], [0.722, 4.248, 21.038], [5.448, 6.645, 16.976], [2.76, 0.955, 16.541], [3.588, 0.391, 14.089], [4.543, 3.146, 18.022], [7.795, 4.784, 20.968], [0.679, 0.318, 17.323], [6.149, 6.868, 13.208], [8.452, 4.15, 15.347], [4.054, 8.689, 16.434], [7.555, 6.668, 15.409], [7.724, 8.89, 17.012], [9.026, 0.82, 15.687], [2.168, 3.593, 15.604], [1.806, 7.134, 17.508], [3.305, 5.038, 16.515], [0.711, 9.64, 21.042], [5.724, 9.884, 12.625]]}, "structure_after_r2SCAN": {"cell_angstrom": [10.5, 10.5, 30.0], "elements": "Si O O O O O O Si O Si O O Si O Si Si O O O O O O O Si O Si Si Si O Si O O Si O Si O O O Si Si O O O O O O Si Si O O O O O O Si Si O O O O O Si Si O O O O Si O Si O Si O Hf Hf O Hf Hf Hf O O Hf Hf O O Hf Hf O Hf O O O O O O O Hf O Hf Hf O O O Hf O O O O O O Hf O O Hf O O O Hf O O O Hf O O O Hf O Hf O O O O O O O Hf Hf O Hf Hf O O O O Ba O Ba Ba O Dy Ba Ba O O O O Dy Ba O O O", "tags": "00010101010100010110011010101001110000010110100111100011001011001011111012222121222122121121212221111221221122111111122222211221112121211221211111111111111111111", "positions_angstrom": [[4.192, 7.309, 6.451], [10.113, 2.678, 7.127], [5.676, 0.878, 5.329], [5.467, 2.209, 12.532], [7.445, 2.252, 6.834], [4.578, 4.775, 12.207], [2.158, 2.069, 6.605], [4.508, 9.522, 11.514], [2.629, 6.923, 6.223], [0.433, 0.67, 11.81], [1.363, 6.406, 8.552], [3.6, 3.272, 10.382], [7.486, 5.762, 8.785], [6.693, 7.176, 8.672], [5.198, 10.013, 6.148], [8.412, 0.315, 9.959], [8.448, 8.192, 6.584], [7.87, 5.363, 10.334], [1.184, 7.318, 13.014], [10.499, 6.681, 6.184], [5.989, 3.708, 5.461], [3.727, 3.218, 14.162], [1.813, 8.031, 10.559], [3.377, 1.341, 7.401], [2.309, 5.492, 10.87], [1.363, 6.176, 6.924], [8.992, 0.706, 14.006], [5.959, 2.256, 6.211], [3.538, 8.528, 12.503], [1.162, 3.162, 7.287], [6.44, 9.789, 7.169], [9.299, 5.852, 12.807], [1.312, 6.539, 10.122], [9.711, 0.139, 10.915], [8.837, 1.728, 7.432], [5.156, 6.067, 6.091], [8.263, 9.516, 8.987], [6.666, 4.734, 7.831], [5.213, 7.354, 9.289], [0.163, 6.23, 13.701], [4.788, 8.552, 5.545], [3.736, 0.322, 11.199], [4.725, 5.899, 9.925], [4.737, 2.256, 7.311], [7.081, 0.684, 10.808], [1.644, 3.34, 8.843], [6.424, 5.077, 6.237], [6.467, 0.955, 12.273], [7.671, 1.291, 13.291], [6.248, 4.342, 14.103], [0.789, 4.807, 14.051], [8.926, 6.031, 8.102], [8.643, 1.626, 9.039], [3.774, 10.405, 6.817], [5.051, 3.629, 13.331], [8.852, 6.384, 11.268], [4.245, 7.67, 8.049], [7.83, 5.786, 5.736], [5.16, 8.482, 10.448], [1.404, 4.589, 6.6], [1.309, 9.908, 12.374], [1.932, 8.428, 12.115], [8.938, 6.659, 6.591], [8.978, 0.225, 6.819], [10.326, 1.275, 13.222], [2.813, 1.052, 8.898], [10.296, 6.374, 10.556], [2.388, 2.289, 9.879], [1.36, 1.777, 11.064], [3.794, 4.841, 10.787], [7.994, 7.674, 11.514], [8.029, 9.513, 7.377], [6.007, 10.866, 18.42], [9.316, 2.352, 24.006], [4.068, 10.185, 22.904], [0.569, 8.746, 24.429], [5.817, 2.35, 24.006], [0.341, 3.806, 18.84], [9.316, 7.601, 24.004], [8.88, 11.119, 18.397], [2.318, 9.069, 22.612], [7.566, 10.188, 22.908], [2.318, 7.598, 24.002], [4.058, 10.29, 20.838], [0.564, 6.306, 24.371], [0.567, 4.935, 22.903], [9.619, 6.499, 20.253], [7.562, 6.308, 24.378], [5.594, 6.443, 20.206], [0.916, 7.278, 19.789], [7.568, 3.5, 24.432], [-0.059, 9.385, 16.483], [5.817, 3.821, 22.616], [6.174, 5.47, 18.541], [7.568, 8.75, 24.432], [4.066, 8.747, 24.43], [7.566, 4.938, 22.906], [3.801, 6.99, 19.238], [7.242, 1.15, 16.834], [5.573, 1.104, 20.263], [7.563, 10.587, 20.654], [2.317, 3.818, 22.611], [4.065, 3.497, 24.43], [7.588, 9.351, 18.887], [7.562, 1.059, 24.38], [9.305, 1.099, 22.421], [2.107, 4.67, 18.746], [6.136, 8.188, 19.445], [0.57, 3.497, 24.43], [2.313, 1.094, 22.42], [2.386, 5.993, 20.238], [9.355, 5.263, 18.618], [6.221, 2.902, 19.952], [3.923, 10.948, 17.27], [0.312, 3.266, 16.927], [5.435, 1.29, 16.076], [7.419, 3.064, 17.365], [0.568, 10.185, 22.904], [9.316, 9.073, 22.616], [5.812, 1.098, 22.42], [0.564, 1.056, 24.373], [4.067, 4.936, 22.903], [2.314, 6.344, 22.419], [8.888, 9.601, 13.976], [3.815, 1.663, 19.187], [5.817, 7.598, 24.005], [5.811, 6.347, 22.418], [8.901, 8.456, 15.562], [10.197, 6.898, 15.114], [2.191, 10.187, 18.339], [4.068, 1.056, 24.376], [8.936, 8.083, 19.348], [5.818, 9.071, 22.617], [0.818, 1.848, 19.306], [9.305, 6.348, 22.419], [7.586, 4.089, 19.148], [9.46, 1.096, 20.282], [9.317, 3.822, 22.616], [2.317, 2.349, 24.003], [2.301, 11.039, 20.105], [4.067, 6.305, 24.375], [4.156, 5.061, 20.841], [9.133, 3.0, 19.936], [0.517, 4.936, 20.793], [5.32, 7.3, 16.746], [2.543, 1.588, 16.341], [3.441, 0.684, 13.929], [4.389, 3.836, 17.842], [7.582, 5.466, 20.736], [0.466, 0.888, 17.14], [6.219, 6.931, 13.025], [8.511, 4.508, 15.34], [3.817, 9.336, 16.242], [7.454, 7.058, 15.329], [7.526, 9.43, 16.83], [8.926, 1.293, 15.532], [2.104, 3.953, 15.466], [1.737, 7.691, 17.213], [3.221, 5.54, 16.22], [0.489, 10.346, 20.811], [5.702, 10.009, 12.626]]}, "notes_on_the_results": {"known_limit": "Where our DFT code holds a lanthanide's 4f shell in the core, it uses pslibrary's PAW files with an added f projector. That projector was set by agreement with VASP, so a repeat in VASP isn't wholly independent. "}, "run_times": ["melt and quench of 2 cells with the learned potential PET-MAD, 64 runs (161 atoms): 2,192 to 5,043 s each on 4 vCPUs (AMD EPYC, Intel Xeon).", "r²SCAN relaxation in our DFT code, 128 runs (161 atoms): 113 to 1,314 s each on 16 vCPUs (AMD EPYC, Intel Xeon).", "HSE06 single point in our DFT code, 4 runs (161 atoms): 537 to 1,134 s each on 16 vCPUs (AMD EPYC, Intel Xeon)."]}